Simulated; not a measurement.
{"conductor": "W (bcc)", "grain_boundary": "asymmetric 35.4° boundary (1 -4 1)/(-11 -4 5) (Σ27)", "guest": "C", "series": ["One C atom in each repeat of the asymmetric 35.4° boundary (1 -4 1)/(-11 -4 5) (Σ27) of W (bcc)"], "method_of_the_energies": "Plane-wave PAW DFT in our DFT code, at 0 K, without vibrations or spin–orbit coupling. The periodic cell has 244 atoms, and two boundaries about 15 Å apart, which an inversion makes alike. r²SCAN relaxed its atoms (to 0.015 eV/Å, on a coarser mesh, and without the program's test for saddles) and its third vector. The energies are single points on a mesh of 16 k-points in the whole zone, in a single layer along the normal, with a Gaussian smearing of 0.15 eV extrapolated to none, and with the search for lower electronic states on. Those in PBEsol and RPBE are on r²SCAN's structures, scaled evenly to each method's own bulk volume. The plane waves fade out smoothly around 540 eV in r²SCAN, 510 eV in PBEsol and 510 eV in RPBE. The segregation energy is the cost of moving the guest to the boundary from the perfect crystal, so a negative one favours the boundary. In the perfect crystal the guest has the lowest of 2 forms that r²SCAN relaxed, in holes that a learned potential proposed or in an atom's place. That cell is fixed, and has 144 sites and 64 k-points. Any of the host's atoms that are gained or lost count at the bulk's energy. The clean boundary has the same cutoffs and k-points.", "method_of_the_resistance": "Landauer transmission at zero bias between two semi-infinite perfect crystals, from plane-wave PAW DFT in our DFT code, in r²SCAN, PBEsol and LAK (the meta-GGA of Lebeda, Aschebrock and Kümmel), all on one structure. The junction's potential comes from a slab of 365 atoms, with about 15 Å or more of each crystal, k-points that span 38 Å or more, a Gaussian smearing of 0.1 eV and no search for lower electronic states. Each crystal's potential comes from a bulk run of its own. The plane waves fade out smoothly around 540 eV in r²SCAN, 510 eV in PBEsol and 570 eV in LAK. The conductance per area, G, is averaged over the electrons' energies at 300 K, with the atoms at rest, and is summed over 42 inequivalent k-points in r²SCAN, on a fixed mesh of 10×8. With G₁ and G₂ the perfect crystals' ballistic conductances, the specific resistance is 1/G − (1/G₁ + 1/G₂)/2, a formula that takes the arriving electrons' directions to be randomised. 1 fΩ m² is 10⁻¹⁵ Ω m². The junction is one boundary of the periodic cell, cut midway to the next on each side, and not relaxed again. The program's second, refined self-consistent run was left out.", "structure_found_by": "The clean boundary is the lowest that r²SCAN relaxed after a search on learned potentials. The learned potential PET-MAD relaxed one C atom in each of 226 of the boundary's holes, which gave 77 unlike sites that lie within 4 Å of its plane and beside a disturbed atom. This series takes that potential's three lowest, and others spread evenly over its ranks. This one was number 41 from the lowest, and r²SCAN relaxed it, with no annealing. The guests repeat with the cell.", "tests": "For three lone O and C atoms at such boundaries in Ru and Cu, finer meshes at the boundary changed the segregation energy by at most 0.025 eV (2.5%). A finer sum over k-points, with 15 Å of each crystal in place of 11, changed the added resistance by at most 3% of itself. Thicker grains weren't tested with a guest. Without one, grains about 1.7 times as thick changed the resistance by 7% in MoSi2, by 4% in Cu and by under 2% in seven other conductors. On 15 ordered grain boundaries in 11 conductors, 25 Å of each crystal in the slab changed the resistance by at most 0.5%. As a second code, SIESTA with TBtrans repeated 21 of our smaller general boundaries and faults in PBEsol, on the same structures and by the same formula. Of those, 9 had guests, and all were drawn at random. Our DFT code's whole resistance differed from SIESTA's by a median 0.9%, and by at most 19%.", "lab_check": "We found no usable measurement of what a known amount of an impurity adds to a boundary's resistance. On elemental metals' clean boundaries this method missed its lab check, as in earlier studies, since real polycrystals resisted up to several times as much. These energies haven't been compared with measurements.", "geometry": {"chosen": "At random, from the boundaries with unlike planes on the two sides that fit a small periodic cell, are turned by over 15° and lie over 10° from a symmetric one, leaving out those near Σ3 to Σ11. It stands for a general boundary, but isn't a draw from a real film's.", "lower grain": {"plane": "(1 -4 1)", "along_x": "[-1 -1 -3]"}, "upper grain": {"plane": "(-11 -4 5)", "along_x": "[-1 -1 -3]"}, "disorientation_deg": 35.4, "that_smallest_equivalent_rotation's_axis_from_the_boundary's_normal_deg": 18, "sigma": 27, "largest_strain_of_either_grain_in_the_plane_percent": 0.0, "r²SCAN_lattice_constants_A": [3.169, 3.169, 3.169]}, "guests_per_nm2": 0.78, "segregation_energy_eV": {"r²SCAN": -0.96, "PBEsol": -0.99, "RPBE": -0.93}, "resistance": {"r²SCAN": {"specific_resistance_fOhm_m2": 1.56, "conductance_per_fOhm_m2": 0.3665, "perfect_crystal's_ballistic_conductance_per_fOhm_m2": {"lower grain": 0.867, "upper grain": 0.846}, "percent_of_channels_reflected": {"lower grain": 57.7, "upper grain": 56.7}, "percent_that_must_reflect_for_want_of_a_channel_at_the_same_wavevector_of_this_cell": {"lower grain": 6.0, "upper grain": 3.0}, "change_in_the_resistance_on_every_other_k_point_percent": 0.6}, "PBEsol": {"specific_resistance_fOhm_m2": 1.45, "conductance_per_fOhm_m2": 0.3972, "perfect_crystal's_ballistic_conductance_per_fOhm_m2": {"lower grain": 0.948, "upper grain": 0.93}, "percent_of_channels_reflected": {"lower grain": 58.1, "upper grain": 57.3}, "percent_that_must_reflect_for_want_of_a_channel_at_the_same_wavevector_of_this_cell": {"lower grain": 6.0, "upper grain": 4.0}, "change_in_the_resistance_on_every_other_k_point_percent": 0.4}, "LAK": {"specific_resistance_fOhm_m2": 1.79, "conductance_per_fOhm_m2": 0.32, "perfect_crystal's_ballistic_conductance_per_fOhm_m2": {"lower grain": 0.764, "upper grain": 0.735}, "percent_of_channels_reflected": {"lower grain": 58.1, "upper grain": 56.5}, "percent_that_must_reflect_for_want_of_a_channel_at_the_same_wavevector_of_this_cell": {"lower grain": 7.0, "upper grain": 3.0}, "change_in_the_resistance_on_every_other_k_point_percent": 2.1}, "PBEsol+SOC": {"no_result": "It ran out of memory."}}, "its_range_across_methods_as_percent_of_their_mean": 21.1, "resistivity_that_one_such_boundary_across_a_line_every_10_nm_would_add_uOhm_cm": {"r²SCAN": 15.6, "PBEsol": 14.5, "LAK": 17.9}, "the_clean_boundary": {"r²SCAN_energy_J_m2": 2.85, "specific_resistance_fOhm_m2": {"r²SCAN": 1.45, "PBEsol": 1.36, "LAK": 1.66}}, "added_resistance": {"fOhm_m2": {"r²SCAN": 0.109, "PBEsol": 0.087, "LAK": 0.134}, "as_percent_of_the_clean": {"r²SCAN": 7.5, "PBEsol": 6.4, "LAK": 8.1}, "agreement": "Every method has the resistance rise.", "fOhm_m2_on_every_other_k_point": {"r²SCAN": 0.101, "PBEsol": 0.109, "LAK": 0.147}}, "the_boundary": {"about": "In r²SCAN, against the perfect crystal with as many atoms. An atom is disturbed if its dozen or so nearest neighbours lie, as a root mean square, over 0.27 Å from their places on either side. Those counts, the distances and the holes are of the host's atoms alone. A guest's neighbours reach to 1.25 times its shortest bond to another element, allowing for the atoms' sizes.", "guests": [{"height_over_the_boundary's_plane_A": 2.3, "neighbours_A": [["W", 2.06], ["W", 2.06], ["W", 2.1], ["W", 2.12], ["W", 2.19], ["W", 2.31]], "Voronoi_volume_A3": 10.2, "Bader_charge_e": -1.64}], "the_guest_in_the_bulk": {"sort": "an added atom", "neighbours_A": [["W", 1.93], ["W", 1.93], ["W", 2.2], ["W", 2.2], ["W", 2.2], ["W", 2.2]], "Voronoi_volume_A3": 9.3, "Bader_charge_e": -1.73}, "farthest_that_a_host_atom_moved_A": 0.92, "with_the_guests": {"repeat's_area_A2": 127.8, "excess_volume_A3_per_A2": 0.36, "disturbed_atoms_per_nm2": 39.9, "thickness_of_their_layer_A": 8.3, "change_in_pairs_within_3.83_A_per_nm2": {"W–W": -11.0}, "shortest_distances_A": {"W–W": {"here": 2.52, "in_the_bulk": 2.74}}, "roomiest_hole's_distance_to_its_atoms_A": {"here": 2.11, "in_the_bulk": 1.77}}, "clean": {"repeat's_area_A2": 127.8, "excess_volume_A3_per_A2": 0.29, "disturbed_atoms_per_nm2": 37.6, "thickness_of_their_layer_A": 6.4, "change_in_pairs_within_3.83_A_per_nm2": {"W–W": -9.4}, "shortest_distances_A": {"W–W": {"here": 2.55, "in_the_bulk": 2.74}}, "roomiest_hole's_distance_to_its_atoms_A": {"here": 2.11, "in_the_bulk": 1.77}}}, "structure": {"repeat_in_the_plane_A": [[10.5103, 0.0, 0.0], [0.4777, 12.1613, 0.0]], "lower_crystal": {"fills_the_heights_below_A": -0.373, "vectors_A": [[-1.911, -4.0538, 0.0], [5.2552, 0.0, 0.0], [-2.8664, -1.126, 0.7469]], "atoms_A": [["W", 5.494, 6.081, 0.0]]}, "atoms_between_A": [["W", 7.407, 10.145, -0.022], ["W", 2.153, 10.144, -0.02], ["W", 5.494, 6.081, 0.0], ["W", 0.239, 6.081, 0.0], ["W", 8.835, 2.018, 0.02], ["W", 3.581, 2.016, 0.022], ["W", 9.797, 9.016, 0.72], ["W", 4.543, 9.014, 0.725], ["W", 7.881, 4.946, 0.762], ["W", 2.628, 4.947, 0.761], ["W", 0.712, 0.901, 0.77], ["W", 5.967, 0.901, 0.77], ["W", 6.935, 7.886, 1.462], ["W", 1.681, 7.886, 1.464], ["W", 8.83, 11.943, 1.497], ["W", 3.578, 11.942, 1.499], ["W", 10.265, 3.82, 1.514], ["W", 5.011, 3.818, 1.516], ["W", 9.319, 6.749, 2.218], ["W", 4.068, 6.747, 2.219], ["W", 0.708, 10.829, 2.224], ["W", 5.962, 10.827, 2.225], ["W", 7.392, 2.701, 2.27], ["W", 2.139, 2.7, 2.272], ["W", 8.356, 9.701, 2.941], ["W", 3.106, 9.701, 2.952], ["W", 1.192, 5.616, 2.98], ["W", 6.447, 5.613, 2.985], ["W", 9.771, 1.585, 3.021], ["W", 4.515, 1.579, 3.024], ["W", 10.763, 8.558, 3.659], ["W", 5.517, 8.55, 3.678], ["W", 3.578, 4.478, 3.768], ["W", 8.828, 4.482, 3.77], ["W", 1.66, 0.475, 3.779], ["W", 6.912, 0.471, 3.78], ["W", 2.645, 7.404, 4.412], ["W", 7.896, 7.406, 4.415], ["W", 9.767, 11.526, 4.504], ["W", 4.509, 11.524, 4.518], ["W", 0.699, 3.38, 4.528], ["W", 5.955, 3.372, 4.536], ["W", 6.934, 10.398, 5.153], ["W", 1.686, 10.402, 5.163], ["W", 10.278, 6.283, 5.201], ["W", 5.042, 6.275, 5.21], ["W", 8.305, 2.257, 5.297], ["W", 3.057, 2.256, 5.305], ["W", 9.352, 9.207, 5.777], ["W", 4.12, 9.194, 5.804], ["W", 2.168, 5.193, 5.974], ["W", 7.425, 5.186, 5.989], ["W", 0.156, 1.201, 6.041], ["W", 5.4, 1.17, 6.052], ["W", 1.24, 8.125, 6.546], ["W", 6.507, 8.108, 6.638], ["W", 9.793, 4.016, 6.825], ["W", 4.537, 4.017, 6.828], ["W", 10.666, 11.197, 7.35], ["W", 3.63, 6.99, 7.385], ["W", 5.407, 11.127, 7.394], ["W", 8.861, 7.004, 7.408], ["W", 6.896, 2.975, 7.576], ["W", 1.648, 2.974, 7.576], ["W", 7.707, 0.493, 7.584], ["W", 2.449, 0.483, 7.586], ["W", 8.002, 10.061, 7.781], ["W", 2.816, 10.031, 7.823], ["W", 0.785, 5.941, 8.168], ["W", 6.049, 5.912, 8.211], ["W", 10.323, 8.94, 8.608], ["W", 5.19, 8.833, 8.741], ["W", 3.113, 4.664, 8.939], ["W", 4.858, 1.339, 8.944], ["W", 8.393, 4.653, 8.948], ["W", 10.105, 1.353, 8.955], ["W", 2.158, 8.15, 9.404], ["W", 1.473, 11.073, 9.683], ["W", 6.722, 11.103, 9.707], ["W", 7.951, 8.577, 9.936], ["W", 5.744, 3.995, 10.155], ["W", 0.513, 4.015, 10.171], ["W", 9.729, 6.527, 10.233], ["W", 4.393, 6.508, 10.272], ["W", 7.271, 1.721, 10.296], ["W", 2.003, 1.736, 10.297], ["W", 3.916, 11.555, 10.537], ["W", 9.165, 11.509, 10.572], ["C", 3.35, 8.17, 11.079], ["W", 10.516, 9.207, 11.214], ["W", 5.264, 9.215, 11.28], ["W", 6.75, 6.787, 11.344], ["W", 1.55, 6.784, 11.489], ["W", 8.195, 4.532, 11.591], ["W", 2.947, 4.506, 11.618], ["W", 9.607, 2.221, 11.639], ["W", 4.352, 2.21, 11.641], ["W", 1.005, 12.098, 11.995], ["W", 6.269, 12.09, 12.032], ["W", 2.475, 9.693, 12.22], ["W", 7.709, 9.735, 12.34], ["W", 9.132, 7.387, 12.658], ["W", 5.355, 5.011, 12.807], ["W", 10.576, 5.025, 12.81], ["W", 3.947, 7.299, 12.851], ["W", 6.754, 2.705, 12.957], ["W", 1.494, 2.71, 12.959], ["W", 2.936, 0.392, 13.172], ["W", 8.191, 0.411, 13.189], ["W", 10.111, 10.256, 13.573], ["W", 4.839, 10.253, 13.609], ["W", 1.026, 7.908, 13.883], ["W", 6.317, 7.905, 13.894], ["W", 7.718, 5.568, 14.079], ["W", 2.448, 5.548, 14.116], ["W", 9.135, 3.229, 14.237], ["W", 3.896, 3.224, 14.238], ["W", 0.062, 0.924, 14.455], ["W", 5.319, 0.922, 14.477], ["W", 1.983, 10.755, 14.781], ["W", 7.244, 10.761, 14.807], ["W", 8.676, 8.441, 15.115], ["W", 3.414, 8.454, 15.153], ["W", 10.098, 6.107, 15.337], ["W", 4.875, 6.099, 15.364]], "upper_crystal": {"fills_the_heights_above_A": 15.419, "vectors_A": [[-5.2552, 0.0, 0.0], [-0.4777, -12.1613, 0.0], [1.4332, -2.3272, 0.249]], "atoms_A": [["W", 11.536, 3.773, 15.543]]}}, "run_times": ["relaxations of the guest in the boundary's holes, on the learned potential PET-MAD (244 atoms): 573 s on 32 vCPUs (AMD EPYC).", "r²SCAN relaxation of the boundary with its guest, in our DFT code (244 atoms): 255 s on 32 vCPUs (AMD EPYC).", "r²SCAN single points of the grains' perfect crystals, in our DFT code, 2 runs (1 atoms): 8 to 42 s each on 16 vCPUs (AMD EPYC).", "r²SCAN relaxation of the clean boundary, in our DFT code (242 atoms): 199 s on 32 vCPUs (AMD EPYC 9755).", "relaxations of the guest in the perfect crystal's holes, on the learned potential PET-MAD (145 atoms): 57 s on 32 vCPUs (AMD EPYC).", "r²SCAN relaxation of the guest in the perfect crystal, in our DFT code, 2 runs (144 to 145 atoms): 381 to 758 s each on 16 vCPUs (AMD EPYC, Intel Xeon).", "r²SCAN single point of the perfect supercell, in our DFT code (144 atoms): 247 s on 16 vCPUs (Intel Xeon).", "r²SCAN single point of the guest in the perfect crystal, in our DFT code (145 atoms): 94 s on one H100.", "r²SCAN single point of the perfect supercell, in our DFT code (144 atoms): 69 s on one H100.", "PBEsol relaxation of the bulk, in our DFT code (1 atoms): 9 s on one H200.", "PBEsol single point of the guest in the perfect crystal, in our DFT code (145 atoms): 56 s on one H100.", "PBEsol single point of the perfect supercell, in our DFT code (144 atoms): 40 s on one H100.", "RPBE relaxation of the bulk, in our DFT code (1 atoms): 7 s on one H200.", "RPBE single point of the guest in the perfect crystal, in our DFT code (145 atoms): 57 s on one H100.", "RPBE single point of the perfect supercell, in our DFT code (144 atoms): 38 s on one H100.", "r²SCAN single point of the bicrystal with its guests, in our DFT code (244 atoms): 115 s on one H100.", "PBEsol single point of the bicrystal with its guests, in our DFT code (244 atoms): 84 s on one H100.", "PBEsol single points of the grains' perfect crystals, in our DFT code (1 atoms): 43 s on 16 vCPUs (Intel Xeon).", "RPBE single point of the bicrystal with its guests, in our DFT code (244 atoms): 60 s on one H100.", "RPBE single points of the grains' perfect crystals, in our DFT code (1 atoms): 60 s on 16 vCPUs (AMD EPYC).", "r²SCAN single point of the bicrystal, in our DFT code (242 atoms): 110 s on one H100.", "PBEsol single point of the bicrystal, in our DFT code (242 atoms): 1,644 s on 32 vCPUs (AMD EPYC).", "RPBE single point of the bicrystal, in our DFT code (242 atoms): 2,799 s on 32 vCPUs (Intel Xeon).", "r²SCAN transmission in our DFT code (365 atoms): 10,877 s on 32 vCPUs (AMD EPYC).", "PBEsol transmission in our DFT code (365 atoms): 5,304 s on 32 vCPUs (AMD EPYC).", "LAK transmission in our DFT code (365 atoms): 15,367 s on 32 vCPUs (AMD EPYC).", "PBEsol+SOC transmission in our DFT code, in which at least one calculation stopped for want of memory, 4 runs: 545 to 1,852 s each on 32 vCPUs (AMD EPYC, Intel Xeon).", "transmission in our DFT code, with no result as it ran out of memory, 3 runs: 225 to 417 s each on one H100.", "r²SCAN transmission in our DFT code (364 atoms): 568 s on one H100.", "PBEsol transmission in our DFT code (364 atoms): 334 s on one H100.", "LAK transmission in our DFT code (364 atoms): 682 s on one H100.", "r²SCAN relaxation of the boundary with its guests taken out again, in our DFT code (242 atoms): 927 s on 32 vCPUs (AMD EPYC 9755)."]}